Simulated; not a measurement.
{"formula": "CdZn4O5", "space_group": "I-4m2", "property": "point defect", "of": {"defect": "Cd vacancy"}, "method": {"name": "r²SCAN supercell at one k-point, searched from several starting structures in PBEsol, corrected for its size, and set against HSE06's band edges", "program": "VASP 6.6.1, with our DFT code for the band edges and the permittivity, and pydefect 0.10.1 for the correction", "known_error": "This sort of defect wasn't checked systematically, but donors' levels deeper than 0.1 eV were 0.4 eV from measured ones on average, and anion vacancies' 0.6 eV, and localised holes were up to 0.8 eV too deep; formation energies were 0.5 eV off for Schottky and Frenkel pairs, nearly all in halides, and a like calculation of neutral oxygen vacancies was 0.8 eV off."}, "notes": ["Charges from +2 to −2 were calculated, in a supercell of 90 atoms whose images lie 9.8 Å apart. There, at one mean-value k-point, away from Γ, VASP relaxed 21 defect structures with PBEsol, and then, with r²SCAN, the best at each charge that the defect held. A relaxation stops, often at its first step in the second functional, once it is predicted to gain under 4 meV more in the first or 8 meV in the second, and that gain is counted. One that runs out of steps may have up to 50 meV left. The size correction (after Kumagai and Oba) uses a static permittivity of 10.1 to 10.4 by axis.", "At a charge of 0 or above, the vacancy's holes can bond the anions around it in many ways. So further starting structures brought those anions together, or moved one towards the empty site. The most promising new structures, if any, were also relaxed in r²SCAN, and count where it finds them clearly lower. A still lower one isn't ruled out.", "O₂ is taken as no richer than at 1000 K and 1 bar, and all else is at 0 K.", "The remaining notes are on the crystal's structure and ground state.", "The gap of an oxide of Zn, Cd, In or tetravalent Sn in r²SCAN is often half the real one."], "caution": "Some of these results are doubtful; see the notes after them.", "values": {"host_band_gap_eV": 1.89, "stable_charges": [2, 0, -1, -2], "further_charges_may_be_stable": true, "transition_levels": [{"charges": "+2/0", "above_valence_band_eV": 0.46, "below_conduction_band_eV": 1.43}, {"charges": "0/-1", "above_valence_band_eV": null, "below_conduction_band_eV": null}, {"charges": "-1/-2", "above_valence_band_eV": 1.11, "below_conduction_band_eV": 0.78, "kind": "hole localised at the defect"}], "formation_energy_with_fermi_level_at_valence_band_top_eV": {"+2": 3.08, "0": 3.99, "-1": 4.78, "-2": 5.89}, "formation_energy_with_fermi_level_in_mid_gap_eV": 3.84, "growth_for_these_energies": {"favours_the_defect": "most", "chemical_potentials_from_elements_at_0_K_eV": {"Cd": -1.41}, "in_equilibrium_with": ["the phases into which the crystal would decompose, in its place", "O₂ gas at 1000 K and 1 bar", "solid CdO from the Materials Project"]}, "opposite_growth": {"chemical_potentials_from_elements_at_0_K_eV": {"Cd": 0.0}, "in_equilibrium_with": ["the phases into which the crystal would decompose, in its place", "elemental Cd"], "adds_to_formation_energy_eV": 1.41}, "unpaired_electrons": {"+2": 0, "0": 0, "-1": 1, "-2": 0}, "capture_of_a_carrier": {"charge_before": -1, "captures": "electron", "zero_phonon_line_eV": 0.78, "relaxation_energy_eV": 0.33, "mean_phonon_energy_meV": 51, "huang_rhys_factor": 6.4, "classical_barrier_to_nonradiative_capture_eV": 0.15, "emission_peak_if_radiative_eV": 0.45, "emission_width_at_300_K_eV": 0.35}}, "structure": {"cell": {"a": 3.276, "c": 23.46}, "sites": [["Cd", "2a", 0, 0, 0], ["Zn", "4e", 0, 0, 0.2028], ["Zn", "4e", 0, 0, 0.3914], ["O", "2c", 0, 0.5, 0.25], ["O", "4f", 0, 0.5, 0.0615], ["O", "4f", 0, 0.5, 0.6557]], "relaxed_in": "r²SCAN", "starting_structure": "a calculated one, made by putting other elements into a structure from the Materials Project or the Crystallography Open Database and relaxing it with the learned potential PET-OMat"}, "ground_state": {"method": "r²SCAN", "program": "our DFT code", "energy_above_hull_meV_per_atom": 38, "magnetic_order": "none"}, "notes_on_the_results": {"notes": ["Aligned by the mean electrostatic potential, HSE06's valence-band top lies 0.86 eV below r²SCAN's, and its conduction-band bottom 0.31 eV above r²SCAN's, whose gap is 0.72 eV with the supercell's settings. Unless it is said below, a deep level stays put while those edges move, so its depth changes by that edge's shift.", "The level (+2/0) takes more than one electron at once, and there the charge +1 lies at most 0.46 eV higher (which is what a free hole adds to the charge of 0), so the size of any negative U isn't known. The level (0/−1) isn't settled, since if the localised hole comes out too deep, it comes out too near the valence band. The crossing (0/−2) doesn't depend on that, and lies 0.95 eV above the valence-band top. At the level (−1/−2) the hole is localised on and around one O (one with 1 Cd and 2 Zn neighbours). Its energy is taken from the orbital that it empties, in the distorted cell with that orbital filled, since r²SCAN would spread it out, and moves with the valence-band top from r²SCAN to HSE06.", "At a charge of −2, its 4 nearest O (at first 2.18 Å away) move about 0.05 Å outwards. At a charge of 0, one Cd atom nearby moves 1.8 Å, to lie between two empty sites, and then has 5 O at 2.27 to 2.41 Å and 1 Zn at 2.76 Å, while one other Cd atom moves 1.1 Å away from the site, and two O have formed a bond of 1.53 Å. At a charge of +2, one O atom nearby moves 2.7 Å, into the empty site, and then has 2 O at 1.51 Å. At a charge of −1 the defect has the localised hole. 43% of its orbital is on one O, with 28% in all on two more O nearby. The first O's 2 bonds to Zn, of 1.90 Å, lengthen by 0.04 Å, and its bond to Cd, of 2.10 Å, lengthens by 0.05 Å.", "These energies put the crystal 38 meV per atom above its competing phases of other formulas, so it is taken as level with them, which narrows the chemical potentials' range or fixes them.", "At a charge of −1 the defect can capture an electron from the conduction-band bottom, which frees 0.78 eV. The atoms then move, by 1.4 amu^½ Å in mass-weighted distance, and give 0.33 eV to phonons, so the emission peaks at 0.45 eV. Of that relaxation, 0.16 eV is the correction for the cell's size, mostly for the ions' polarisation beyond it. The motion and its forces are only those within the cell. By the forces that set off that motion, the phonons' mean energy is 51 meV, and so the Huang–Rhys factor is 6.4. That makes the band 0.30 eV wide at half its height in the cold, and 0.35 eV at 300 K. The two states' parabolas cross 0.15 eV up, which is the classical barrier to capture without light. Any error in HSE06's gap passes into these energies. Stiff modes rule the phonons' mean energy, so the Huang–Rhys factor is a lower bound. In our tests in GaN, this method's emission peaks were 0.15 to 0.9 eV too low.", "These numbers aren't settled, and are only for information. Counted from the valence-band top, the runs put the level (0/−1) at 0.79 eV.", "The level (+2/0) lies inside r²SCAN's own valence band, and would leave the gap if it moved with that edge to HSE06's. The charge −1 is stable by only 0.16 eV, which is within this method's error, so it may not be stable at all. Only the nearest neighbours are listed, so longer bonds may be left out."]}, "run_times": {"this_property": ["Our DFT code, r²SCAN single point (10 atoms, 81 k-points): 4 s on 4 vCPUs (Intel Xeon 6975P-C).", "Our DFT code, HSE06 single point (10 atoms, 144 k-points): 15 min on 16 vCPUs (AMD EPYC).", "Our DFT code, r²SCAN single point with band energies (10 atoms, 243 k-points, bands at 4 k-points): 8 s on 4 vCPUs (AMD EPYC 9R45).", "Our DFT code, r²SCAN DFPT Γ-point phonons, permittivity and Born charges with their ground state (10 atoms, 288 k-points, 1,944-point k-mesh for the density and further k-points of its own for the field's response): 9.3 min on 4 vCPUs (Intel Xeon 6975P-C).", "pydefect, finite-size charge corrections, 20 runs: 2 to 5 s each on 4 vCPUs, summing to 53 s.", "Its runs, timed or not, include those on the perfect crystal, and any on an element, but not those behind its hull of competing phases."]}}